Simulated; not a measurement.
{"formula": "BaAg2SiTe2Se2", "space_group": "C2", "property": "band gap under pressure", "method": {"name": "r²SCAN+rVV10, from cells of slightly less and more volume with the shape and atoms relaxed, at 0 K", "program": "dft", "known_error": "In our tests of r²SCAN on nine mostly stiff crystals without moments, the gap's dE/d ln V was on average 1.0 eV from the measured one and its dE/dP 7 meV per GPa, though a soft crystal's error per GPa can be many times that."}, "notes": ["The slopes leave out spin–orbit coupling, which can change them.", "The remaining notes are on the crystal's structure and ground state.", "r²SCAN+rVV10 puts Cu's and Ag's filled d levels too high, so such a compound's gap is typically 0.6 to 1.1 eV too narrow, and can close."], "values": {"gap_slope_with_pressure_meV_per_GPa": -88.1, "gap_slope_with_log_volume_eV": 2.84, "least_direct_gap_slope_with_log_volume_eV": 2.84, "hydrostatic_bulk_modulus_GPa": 32.3}, "structure": {"cell": {"a": 11.066, "b": 7.458, "c": 7.248, "beta": 129.98}, "sites": [["Ag", "4c", 0.1793, 0, 0.1977], ["Ba", "2a", 0, 0.4859, 0], ["Si", "2b", 0, 0.0245, 0.5], ["Te", "4c", 0.1539, 0.8118, 0.8509], ["Se", "4c", 0.1618, 0.195, 0.4782]], "relaxed_in": "r²SCAN+rVV10", "starting_structure": "a calculated one from the Open Quantum Materials Database"}, "ground_state": {"method": "r²SCAN+rVV10", "program": "dft", "energy_above_hull_meV_per_atom": 47, "band_gap_eV": 0.35, "band_gap_with_spin_orbit_eV": 0.37, "magnetic_order": "none"}, "notes_on_the_results": {"notes": ["With 1% less and more volume (steps of 0.01 in ln V), and the shape and atoms relaxed, the pressure changes by +0.34 and −0.31 GPa, which is a bulk modulus of 32.3 GPa. Each 1% of volume changes a by 0.27%, b by 0.53% and c by −0.04%, and the angles too.", "The r²SCAN+rVV10 gap changes by −27 meV when squeezed and by +30 meV when stretched, so dE/d ln V is 2.84 eV and dE/dP is −88.1 meV per GPa.", "The gap stays direct, so the least direct gap has nearly the same slope."]}, "run_times": {"this_property": ["r²SCAN+rVV10 relaxation in a fixed cell, 7 runs (8 atoms, 180 k-points): from 9 s (1 step) to 62 s (6 steps) on 16 vCPUs, summing to 4.1 min.", "r²SCAN+rVV10 single point with band energies, 3 runs (8 atoms, 105 k-points, bands at 51 k-points): 7 to 18 s each on 16 vCPUs, summing to 42 s.", "Together these used 77 vCPU-minutes."]}}